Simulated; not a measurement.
{"formula": "CoNi2", "space_group": "C2/c", "property": "magnetocrystalline anisotropy and orbital moments", "method": {"name": "r²SCAN with spin–orbit coupling, in the projected form, by second variation, summed by tetrahedra, without the spins' canting", "program": "dft", "known_error": "On 20 ferromagnetic metals in our tests, given their measured structures and orders, it had the measured easy direction for 16 and the anisotropy constant within a factor of two for 10, but another order can reverse its sign. r²SCAN has no unique form for spins that can tilt. On 60 random magnets with small cells, in the DFT code but with smearing, older PAW data and coarser k-meshes, the spin–orbit part in its multicollinear form, which we trust less, differed from the projected form's by a median of 21%, and had the other sign for 6."}, "notes": ["The anisotropy is for 0 K, and includes the dipolar energy. We haven't tested the orbital moments against measurements.", "An element's sites are numbered as they come in the structure.", "The remaining notes are on the crystal's structure and ground state.", "r²SCAN puts the magnetic metals Cr, Fe and Co too low in energy beside many of their compounds, so one that has been made can seem unstable, most of all where that element is among its competing phases.", "r²SCAN can give a metal moments that are too large, or that the real one lacks, and can choose the wrong order."], "caution": "Some of these results are doubtful; see the notes after them.", "structure": {"cell": {"a": 4.229, "b": 7.467, "c": 4.22, "beta": 107.75}, "sites": [["Co", "4e", 0, 0.0822, 0.25], ["Ni", "4e", 0, 0.417, 0.25], ["Ni", "4e", 0, 0.7492, 0.25]], "relaxed_in": "r²SCAN", "starting_structure": "a calculated one from the Alexandria database"}, "values": {"anisotropy_constant_MJ_per_m3": 0.015, "anisotropy_energy_meV_per_magnetic_atom": 0.001, "hard_axis": "[−0.47 0 1]", "direction_is_clear_of_the_k_point_error": false, "spin_magnetisation_T": 1.22, "orbital_moments_μB": {"spins along b": {"Co": 0.084, "Ni1": 0.045, "Ni2": 0.054}, "spins along [1 0 0.68]": {"Co": 0.079, "Ni1": 0.05, "Ni2": 0.047}}}, "ground_state": {"method": "r²SCAN", "program": "dft", "energy_above_hull_meV_per_atom": 17, "magnetic_order": "ferromagnetic"}, "notes_on_the_results": {"notes": ["Spin–orbit coupling is added to the collinear state by second variation. In r²SCAN the spin moments within atomic spheres are Co 2.03, Ni1 0.76, Ni2 0.79 μB. The magnetic atoms are taken to be those of Co, Ni1 and Ni2.", "The easiest direction comes out as b. Spins along [1 0 0.68] cost 0.0010 meV per magnetic atom more, and along [−0.47 0 1], the hardest, 0.0862. The barrier between the first two is K = 0.015 MJ/m³, to within about 0.044 from the k-points and how they are summed. K is too near its error, so which direction is easier isn't settled.", "In meV per magnetic atom, the energy along [1 0 0.68] less that along b is made of +0.0005 from spin–orbit coupling in second variation with smearing, −0.0001 from removing the smearing and +0.0006 from the dipolar fields between the atoms (without a sample's shape). Half the change in each element's spin–orbit energy is Co +0.0197, Ni −0.0189. That splits what two elements cause together equally between them, and would add up to the first part if second order were exact.", "Orbital moments are means over a site's atoms, projected on orthogonalised (Löwdin) atomic orbitals, in second variation, and positive where parallel to the atom's spin.", "The anisotropy field 2|K|/M would be 0.0309 T and the hardness 0.11, but no field, magnetic hardness or energy product is given as a value, since K's sign isn't settled.", "The elements' parts nearly cancel, so second variation may be far off a self-consistent result.", "The dipolar part is summed over the spin density of the run without spin–orbit coupling. It leaves out each atom's field on itself, taking an atom to be all the points that lie nearest to it.", "In its projected form, r²SCAN sees the spin density only along the direction that is being tested, so a tilt of the spins away from that direction has no exchange field. Symmetry lets the spins cant when they lie along some of these directions. The projected form leaves out the energy of that canting, which can exceed the whole anisotropy, and reverse its sign.", "The finest k-mesh has 4,800 points. The directions' energies are summed on it by tetrahedra, which have no smearing but converge more slowly with the k-mesh. The density, the spin and orbital moments and the elements' shares have a Gaussian smearing of 0.1 eV. The PAW data and the cutoff, of 561 eV, are the defaults of the DFT code.", "The remaining notes are on the crystal's structure and ground state.", "Another structure of this formula, one from Alexandria in space group Immm, lies 11 meV per atom below the crystal."]}, "run_times": {"this_property": ["r²SCAN single point (6 atoms, 600 k-points, spin-polarised): 31 s on 4 vCPUs (Intel Xeon).", "NumPy and SciPy, dipolar sum over the spin density: 2 s on 4 vCPUs (Intel Xeon).", "r²SCAN single point with force-theorem magnetic anisotropy, continued from the converged state (6 atoms, 600 k-points, 4,800-point k-mesh for the non-self-consistent bands, spin-polarised): 5.1 min on 4 vCPUs (Intel Xeon).", "Together these used 23 vCPU-minutes."]}}